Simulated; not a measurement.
{"formula": "YTa2Fe3", "space_group": "P4/mmm", "property": "relaxed structure and formation energy", "method": {"name": "r²SCAN", "program": "dft", "known_error": "On magnetic metals in our tests, it missed measured formation enthalpies by 0.08 eV per atom and volumes by 2% on average. Its competing phases and elements may have used any of our builds. Put on one zero, their energies agreed within 0.13 meV per atom in nine of ten, but about one magnetic run in fifty ended in another state."}, "notes": ["A learned potential took the relaxation's first steps, and DFT finished it. No distortion of lower symmetry was looked for, except any that an order of spins or orbitals brings, so the crystal may be unstable against one.", "The values with spin–orbit coupling rest on a further run, with no atom moved and the spins started along c. All the others leave it out.", "The hull is built from a list of measured and predicted phases of these elements, in the same method. Most of those were relaxed by a learned potential and then loosely by DFT, which in a few left the potential's cell as it was.", "In our tests the cohesive energies of 22 transition metals missed by 0.4 eV per atom on average, and a compound carries its elements' errors in proportion.", "The states at the Fermi level are averaged over about 0.1 eV.", "A label such as Fe1 counts that element's sites, in the structure's order.", "The formation energy is relative to hcp Y (ferromagnetic in r²SCAN, unlike the real metal; the moments lower that metal by about 40 meV per Y atom), bcc Ta and ferromagnetic bcc Fe.", "Our list of phases has no other structure of this formula, so none was compared.", "r²SCAN puts the magnetic metals Cr, Fe and Co too low in energy beside many of their compounds, so one that has been made can seem unstable, most of all where that element is among its competing phases. In our tests, the formation energies of CoSb, Co₂P, Zr₂Co, HfCo₂, FeGe, FeSi and Cr₃Si lay about 0.1 to 0.2 eV per atom above measured ones, but those of Pt's alloys with Cr or Fe (CrPt₃, FePt, FePt₃ and Fe₃Pt) lay about as far below.", "r²SCAN can give a metal moments that are too large, or that the real one lacks, and can choose the wrong order."], "caution": "Some of these results are doubtful; see the notes after them.", "values": {"formation_energy_eV_per_atom": 0.066, "energy_above_hull_meV_per_atom": 140, "cohesive_energy_eV_per_atom": 5.61, "band_gap_eV": 0.0, "states_at_fermi_level_per_eV_per_atom": 0.43, "unenhanced_sommerfeld_coefficient_mJ_per_K2_per_mol_of_atoms": 1.0, "density_g_per_cm3": 10.86, "volume_Å3_per_atom": 15.76, "magnetic_order": "ferrimagnetic", "kind_of_order_is_decided_in_this_method": false, "net_moment_μB_per_formula_unit": 1.08, "formation_energy_with_spin_orbit_eV_per_atom": 0.058, "band_gap_with_spin_orbit_eV": 0.0, "states_at_fermi_level_with_spin_orbit_per_eV_per_atom": 0.46, "dimensions_of_bonding": 3, "is_polar": false, "nearest_neighbours_Å": {"Ta–Fe": 2.56, "Y–Fe": 3.0}, "neighbours": {"Y": "8 Fe at 3.00 Å, 4 Y at 3.11 Å and 2 Ta at 3.36 Å", "Ta": "8 Fe (4 at 2.56 and 4 at 2.68 Å), 5 Ta (1 at 3.09 and 4 at 3.11 Å) and 1 Y at 3.36 Å", "Fe1": "8 Ta at 2.68 Å and 6 Fe (2 at 2.85 and 4 at 3.11 Å)", "Fe2": "4 Ta at 2.56 Å, 5 Fe (1 at 2.85 and 4 at 3.11 Å) and 4 Y at 3.00 Å"}, "lowest_mixture_of_other_formulas": [{"formula": "Ta6Fe7", "space_group": "R-3m", "share_of_atoms": 0.433, "formation_energy_eV_per_atom": -0.094, "structure_is_from": "the Materials Project"}, {"formula": "TaFe2", "space_group": "P6_3/mmc", "share_of_atoms": 0.4, "formation_energy_eV_per_atom": -0.083, "structure_is_from": "the Materials Project"}, {"formula": "Y", "share_of_atoms": 0.167}], "energy_above_that_mixture_meV_per_atom": 140}, "structure": {"cell": {"a": 3.106, "c": 9.802}, "sites": [["Y", "1a", 0, 0, 0], ["Ta", "2g", 0, 0, 0.3425], ["Fe", "1d", 0.5, 0.5, 0.5], ["Fe", "2h", 0.5, 0.5, 0.2091]], "relaxed_in": "r²SCAN", "before_relaxation": {"source": "a guess, made by putting other elements into a known structure and scaling its cell", "space_group": "P4/mmm", "cell": {"a": 3.065, "c": 10.061}, "sites": [["Y", "1a", 0, 0, 0], ["Ta", "2g", 0, 0, 0.3401], ["Fe", "1d", 0.5, 0.5, 0.5], ["Fe", "2h", 0.5, 0.5, 0.2037]]}}, "notes_on_the_results": {"notes": ["The magnetic order is undecided, since the lowest states are too close to rank with confidence."]}, "run_times": {"relaxation_and_ground_state": ["The learned potential PET-OMat, first guess at the structure, which DFT may not use (6 atoms): 8 s on 4 vCPUs (AMD EPYC).", "r²SCAN single point, 5 runs (spin-polarised): from 19 s (6 atoms, 288 k-points, light settings) to 37 s (12 atoms, 200 k-points, light settings) on 4 vCPUs (AMD EPYC), summing to 2.2 min.", "r²SCAN relaxation, 8 runs (spin-polarised): from 12 s (6 atoms, 392 k-points, 6 steps) to 23 s (12 atoms, 196 k-points, 6 steps) on 16 vCPUs (AMD EPYC), summing to 2.1 min.", "r²SCAN single point, 22 runs: from 8 s (6 atoms, 324 k-points, light settings) to 30 s (12 atoms, 192 k-points, spin-polarised, light settings) on 4 vCPUs (AMD EPYC), summing to 7.5 min.", "r²SCAN single point (12 atoms, 512 k-points, spin-polarised): 24 s on 16 vCPUs (AMD EPYC).", "r²SCAN single point with band energies (6 atoms, 1,024 k-points, bands at 234 k-points, spin-polarised): 14 s on 16 vCPUs (AMD EPYC).", "r²SCAN single point with density of states (6 atoms, 200 k-points, 1,600-point k-mesh for the density of states, spin-polarised): 22 s on 4 vCPUs (AMD EPYC).", "r²SCAN+SOC single point with density of states (6 atoms, 200 k-points, 1,600-point k-mesh for the density of states): 17 s on 16 vCPUs (AMD EPYC).", "Together these used 89 vCPU-minutes."]}}